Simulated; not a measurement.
{"reaction": "HfF4(NHMe2) → HfF4 + HNMe2", "what": "Loss of NHMe2 from (dimethylamine)tetrafluorohafnium as a neutral molecule, in the gas", "ligands": {"NHMe2": "dimethylamine"}, "about": "Each species is calculated as one uncharged molecule in vacuum, in its lowest form found, whatever its form in a real solid, liquid or vapour. Molecules are chosen to fill series, and some have never been made.", "series": ["Loss of NHMe2 from MF4(NHMe2) as a neutral molecule, in the gas", "Loss of L from HfF4L as a neutral molecule, in the gas", "Loss of NHMe2 from Hf(NHMe2)Z4 as a neutral molecule, in the gas"], "method": {"program": "The DFT code, in Gaussian basis sets, with all electrons and scalar relativity (X2C).", "structures": "Shapes, conformers and spins were searched with the learned potential OrbMol-v2. The lowest few of each spin were then relaxed in PBE0-D3(BJ), which also gave the harmonic vibrations. That used x2c-TZVPPall on C and H, and the energies' basis on other atoms.", "energies": "Single points on those structures, each with a search for lower electronic states, in x2c-TZVPPall (quadruple zeta from K on) with added diffuse functions, and with no counterpoise correction. Open shells are unrestricted, and so is a singlet where that lowers it. Each species has the spin that is lowest in ωB97M-V, which is the main method. ωB97M(2) is a double hybrid.", "CCSD(T)": "On restricted Hartree–Fock orbitals, in x2c-TZVPPall, plus MP2's change on going to x2c-QZVPPall with added diffuse functions. Hf to Hg instead have cc-pwCVTZ-PP and cc-pwCVQZ-PP, with core potentials. The valence is correlated, with any shells just under it, and the rest is frozen. It isn't extrapolated to a complete basis.", "thermal_terms": "An ideal gas at 1 bar, of rigid rotors with PBE0-D3(BJ)'s unscaled harmonic vibrations. The entropy of modes under about 100 cm⁻¹ is damped by Grimme's formula. Only one conformer counts, so entropies and free energies of floppy molecules are rough. All the methods share these terms, and the spin–orbit shift.", "charges_and_bond_orders": "Intrinsic charges and spin populations come from the DFT code's own form of intrinsic atomic orbitals, and bond orders are Wiberg–Mayer indices in similar orbitals.", "spin_orbit_coupling": "Its shift is that of self-consistent two-component PBE0, in a triple-zeta basis with spin–orbit core potentials on heavy atoms. A light degenerate radical has its first-order lowering instead, and a free F, Cl or Br atom has its hydride's shift plus that lowering (an atom's from the DFT code's built-in PBE atom)."}, "check_against_measurements": "This reaction counts as unchecked, as the check had too few cases like it. On 25 measured binding enthalpies of neutral ligands (mostly CO on transition metals, and amines and ethers on group 13), ωB97M-V is off by a mean of 13 kJ/mol (12%), and misses the marks that were set beforehand.", "check_of_the_search": "Of 139 random reactions that were searched again, with 2.5 times the effort and other random starts, 0 of 263 species and 2 of 32 saddles came out over 4 kJ/mol lower. The largest fall in a barrier was 41 kJ/mol (13%). The reaction enthalpies moved by a mean of 0.1 kJ/mol (0.04%). That leaves out 1 whose repeat hadn't ended.", "products_less_reactants": {"enthalpy_at_298_K_kJ_per_mol": {"ωB97M-V": 116.6, "PBE0-D3(BJ)": 108.5, "r²SCAN-D4": 112.7, "ωB97M(2)": 119.9, "CCSD(T)": 119.1}, "agreement": "The 5 values agree on its sign. They span 11 kJ/mol, or 10% of ωB97M-V's.", "its_parts_kJ_per_mol": {"ωB97M-V electronic energy": 125.3, "spin–orbit shift": -0.1, "PBE0-D3(BJ) zero-point energy": -8.8, "heating to 298 K": 0.1}, "PBE0-D3(BJ)_entropy_at_298_K_J_per_mol_K": 154, "ωB97M-V_Gibbs_energy_at_1_bar_kJ_per_mol": {"298 K": 71, "500 K": 38, "700 K": 6}, "D3(BJ)_dispersion's_part_of_PBE0's_value_kJ_per_mol": 13.0}, "the_broken_bond_in_PBE0-D3(BJ)": {"ligand": "NHMe2", "distances_Å": {"Hf–N": 2.413}, "bond_order": 0.31, "relaxed_force_constant_N_per_m": 91, "ligand's_intrinsic_charge_e": 0.19, "ligand's_Bader_charge_e": 0.1, "electronic_energy_to_part_the_unrelaxed_fragments_kJ_per_mol": 146, "their_relaxation_afterwards_kJ_per_mol": {"the rest": -25, "the ligand": -3}}, "ceilings_on_the_rate": {"method": "A rough ceiling, as no path was searched: the equilibrium constant, times the rate at which the two products would rejoin if every collision of hard spheres 5 Å across did so, and at most kT/h. A barrier to rejoining, a change of spin or the need to line up makes the real rate lower, perhaps by powers of ten. It's the forward rate alone, in the high-pressure limit, so a small molecule at a reactor's pressure can be far slower, and a surface far faster. The rates aren't checked against measurements, and an error of 10 kJ/mol changes one 8-fold at 300 °C. The methods share their entropies, whose error can be tenfold too, and isn't in the spread.", "200 °C": {"log10_of_the_rate_per_s": {"ωB97M-V": 5.1, "PBE0-D3(BJ)": 6.0, "r²SCAN-D4": 5.6, "ωB97M(2)": 4.8, "CCSD(T)": 4.8}, "spread_across_methods_in_powers_of_ten": 1.3, "in_ωB97M-V": {"set_by": "the products' parting", "ΔH_kJ_per_mol": 114, "log10_of_the_prefactor_of_exp(−ΔH/RT)_per_s": 17.7}}, "300 °C": {"log10_of_the_rate_per_s": {"ωB97M-V": 7.4, "PBE0-D3(BJ)": 8.1, "r²SCAN-D4": 7.7, "ωB97M(2)": 7.1, "CCSD(T)": 7.1}, "spread_across_methods_in_powers_of_ten": 1.0, "in_ωB97M-V": {"set_by": "the products' parting", "ΔH_kJ_per_mol": 113, "log10_of_the_prefactor_of_exp(−ΔH/RT)_per_s": 17.6}}, "400 °C": {"log10_of_the_rate_per_s": {"ωB97M-V": 8.9, "PBE0-D3(BJ)": 9.6, "r²SCAN-D4": 9.2, "ωB97M(2)": 8.7, "CCSD(T)": 8.7}, "spread_across_methods_in_powers_of_ten": 0.9, "in_ωB97M-V": {"set_by": "the products' parting", "ΔH_kJ_per_mol": 111, "log10_of_the_prefactor_of_exp(−ΔH/RT)_per_s": 17.6}}}, "species": [{"species": "HfF4(NHMe2)", "name": "(dimethylamine)tetrafluorohafnium", "formula": "C2H7F4HfN", "spin": "singlet", "starts_relaxed": {"by the learned potential": 40, "by DFT, until clearly higher": 2}, "in_PBE0-D3(BJ)": {"bonds_to_the_centre": [{"ligand": "F", "count": 4, "distances_Å": {"Hf–F": 1.912}, "bond_order": 0.78, "relaxed_force_constant_N_per_m": 373, "ligand's_intrinsic_charge_e": -0.53}, {"ligand": "NHMe2", "count": 1, "distances_Å": {"Hf–N": 2.413}, "bond_order": 0.31, "relaxed_force_constant_N_per_m": 91, "ligand's_intrinsic_charge_e": 0.19}], "angles_degrees": {"F–Hf–F": [99, 100, 116, 118], "F–Hf–N": [80, 180]}, "centre's_charge_e": {"intrinsic": 1.9, "Bader": 2.82}, "dipole_moment_D": 5.67, "highest_filled_level_eV": -8.99, "orbital_gap_eV": 8.39, "zero_point_energy_kJ_per_mol": 272.8, "entropy_at_298_K_J_per_mol_K": 445, "strongest_harmonic_infrared_bands_[cm⁻¹,km/mol]": [[205, 62], [618, 439], [648, 44], [936, 55], [3041, 74]], "atoms_Å": "Hf 0.000 0.000 0.000; F 1.810 -0.573 -0.227; F -0.619 1.334 -1.222; F -0.910 -1.526 -0.699; F -0.719 0.007 1.773; C 0.220 3.002 1.263; N 1.146 1.926 0.895; C 2.034 1.577 2.008; H -0.376 3.282 0.396; H -0.445 2.639 2.046; H 0.755 3.881 1.636; H 1.721 2.255 0.125; H 2.572 2.453 2.382; H 2.749 0.824 1.681; H 1.433 1.164 2.819"}}, {"species": "HfF4", "name": "hafnium tetrafluoride", "formula": "F4Hf", "spin": "singlet", "starts_relaxed": {"by the learned potential": 16, "by DFT, until clearly higher": 3}, "in_PBE0-D3(BJ)": {"bonds_to_the_centre": [{"ligand": "F", "count": 4, "distances_Å": {"Hf–F": 1.887}, "bond_order": 0.84, "relaxed_force_constant_N_per_m": 435, "ligand's_intrinsic_charge_e": -0.5}], "angles_degrees": {"F–Hf–F": [109, 110]}, "centre's_charge_e": {"intrinsic": 1.99, "Bader": 2.82}, "dipole_moment_D": 0.0, "highest_filled_level_eV": -12.18, "orbital_gap_eV": 11.22, "zero_point_energy_kJ_per_mol": 21.0, "entropy_at_298_K_J_per_mol_K": 327, "strongest_harmonic_infrared_bands_[cm⁻¹,km/mol]": [[166, 71], [661, 463]], "atoms_Å": "Hf 0.000 0.000 0.000; F 1.370 -1.040 -0.776; F 0.581 1.788 0.159; F -0.416 -0.680 1.710; F -1.536 -0.066 -1.095"}}, {"species": "HNMe2", "name": "dimethylamine", "formula": "C2H7N", "smiles": "CNC", "spin": "singlet"}], "run_times": ["search over shapes, conformers and spins, with the learned potential OrbMol-v2, 3 runs (5 to 15 atoms): 16 to 95 s each on 4 vCPUs (AMD EPYC).", "PBE0-D3(BJ) relaxations and vibrations, in the DFT code (15 atoms): 285 s on 8 vCPUs (AMD EPYC).", "single points in four functionals, with PBE0's charges and bond orders, in the DFT code (15 atoms): 126 s on 8 vCPUs (AMD EPYC).", "PBE0-D3(BJ) relaxations and vibrations, in the DFT code, 2 runs (5 to 10 atoms): 17 to 334 s each on 4 vCPUs (AMD EPYC).", "single points in four functionals, with PBE0's charges and bond orders, in the DFT code, 2 runs (5 to 10 atoms): 28 to 33 s each on 4 vCPUs (AMD EPYC).", "PBE0 single points without and with spin–orbit coupling, in the DFT code (15 atoms): 13 s on 8 vCPUs (AMD EPYC).", "CCSD(T) in a triple-zeta basis, and MP2 in a quadruple-zeta one, in the DFT code (15 atoms): 981 s on 16 vCPUs (Intel Xeon).", "PBE0 single points without and with spin–orbit coupling, in the DFT code, 2 runs (5 to 10 atoms): 4 s each on 4 vCPUs (AMD EPYC).", "CCSD(T) in a triple-zeta basis, and MP2 in a quadruple-zeta one, in the DFT code, 2 runs (5 to 10 atoms): 11 to 28 s each on 8 vCPUs (AMD EPYC).", "PBE0-D3(BJ) single points of the two unrelaxed fragments, in the DFT code (5 atoms): 10 s on 4 vCPUs (AMD EPYC)."]}